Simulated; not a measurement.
{"series": "Binding of CH₂N₅⁻, to give Hg(II) with n × 5-aminotetrazolate, at a net charge of +2 − n", "what_changes": "the number of ligands, n", "about": "These values are gathered from the members' own records, and the series may have further members that aren't given here. A pair of members is compared in the methods that have both. The methods disagree on it if two put it in opposite orders, each by more than any stated margin, and it's otherwise too close to tell if one is within that margin. Signs are counted likewise. A percentage is null where the mean size is within the margin. Agreement between methods doesn't show that they're right.", "quantities": [{"quantity": "log₁₀ K of binding, with 12 outer waters", "methods_and_checks": ["Single points in def2-TZVPD and SMD water, with any CCSD(T) in a local approximation (DLPNO) and near its basis limit, on B3LYP-D4's structures and vibrations of the lowest forms that a learned potential proposed, at 25 °C. Any CCSD(T) has ωB97M-V's outer waters. All methods share their arrangements, which scatter by about 6 kJ/mol a solute, so small differences between members may be chance. Against 553 binding constants that were measured, or follow from measured constants, ωB97M-V's values with 12 outer waters were 2.5 powers of ten off on average (50% of their mean size), with a mean error of +1.8. The other methods' average misses were: PBE0-D3(BJ) 3.3, r²SCAN-D4 2.9, CCSD(T) 2.5 (on 131). Between like-charged cases that differ only in the ion or the ligand, the 2741 changes were off by 67% of their measured mean size, and 92% of the 1754 of a power of ten or more had the right sign. Within one oxidation state, the 2708 changes were off by 67% of their measured mean size, and 92% of the 1736 of a power of ten or more had the right sign. The check of ωB97M-V, whose marks were 2 powers of ten, 50% and 85%, was missed."], "members": [{"member": "n = 1", "note": "[Hg(H₂O)₆]²⁺ + CH₂N₅⁻ ⇌ [Hg(CH₃N₅)(OH)(H₂O)₂]⁺ + 3 H₂O.", "ωB97M-V": 6.3, "PBE0-D3(BJ)": 8.7, "r²SCAN-D4": 8.0, "CCSD(T)": 10.6}, {"member": "n = 2", "note": "[Hg(CH₃N₅)(OH)(H₂O)₂]⁺ + CH₂N₅⁻ ⇌ [Hg(CH₂N₅)₂(H₂O)₃].", "ωB97M-V": 9.8, "PBE0-D3(BJ)": 8.7, "r²SCAN-D4": 7.8}], "agreement": {"margin": 0.5, "all methods": {"on_each_member's_sign": {"agree": 2, "disagree": 0}, "on_each_pair's_order": {"agree": 0, "disagree": 0, "too_close_to_tell": 1}}, "PBE0-D3(BJ) against ωB97M-V": {"on_each_member's_sign": {"agree": 2, "disagree": 0}, "on_each_pair's_order": {"agree": 0, "disagree": 0, "too_close_to_tell": 1}, "mean_difference": 0.65, "mean_absolute_difference_as_percent_of_the_mean_size": 21.7, "mean_absolute_difference_in_changes_between_members_as_percent_of_their_mean_size": 100.0}, "r²SCAN-D4 against ωB97M-V": {"on_each_member's_sign": {"agree": 2, "disagree": 0}, "on_each_pair's_order": {"agree": 0, "disagree": 0, "too_close_to_tell": 1}, "mean_difference": -0.15, "mean_absolute_difference_as_percent_of_the_mean_size": 23.0, "mean_absolute_difference_in_changes_between_members_as_percent_of_their_mean_size": 105.7}}}, {"quantity": "log₁₀ K of binding, with no outer waters", "methods_and_checks": ["Single points in def2-TZVPD and SMD water, with any CCSD(T) in a local approximation (DLPNO) and near its basis limit, on B3LYP-D4's structures and vibrations of the lowest forms that a learned potential proposed, at 25 °C. Each species' form was chosen by ωB97M-V, allowing for outer waters, and so needn't be its lowest without them, or in another method. Against 553 binding constants that were measured, or follow from measured constants, ωB97M-V's values with no outer waters were 9.3 powers of ten off on average (185% of their mean size), with a mean error of +9.3. The other methods' average misses were: PBE0-D3(BJ) 10.0, r²SCAN-D4 10.1, LC-ωPBE-D3(BJ) 10.4, CCSD(T) 9.1 (on 188). Between like-charged cases that differ only in the ion or the ligand, the 2741 changes were off by 121% of their measured mean size, and 93% of the 1754 of a power of ten or more had the right sign. Within one oxidation state, the 2708 changes were off by 120% of their measured mean size, and 93% of the 1736 of a power of ten or more had the right sign. The check of ωB97M-V, whose marks were 2 powers of ten, 50% and 85%, was missed."], "members": [{"member": "n = 1", "note": "[Hg(H₂O)₆]²⁺ + CH₂N₅⁻ ⇌ [Hg(CH₃N₅)(OH)(H₂O)₂]⁺ + 3 H₂O.", "ωB97M-V": 14.5, "PBE0-D3(BJ)": 19.2, "r²SCAN-D4": 17.1, "LC-ωPBE-D3(BJ)": 19.4, "CCSD(T)": 18.8}, {"member": "n = 2", "note": "[Hg(CH₃N₅)(OH)(H₂O)₂]⁺ + CH₂N₅⁻ ⇌ [Hg(CH₂N₅)₂(H₂O)₂] + H₂O.", "ωB97M-V": 10.0, "PBE0-D3(BJ)": 10.2, "r²SCAN-D4": 9.6, "LC-ωPBE-D3(BJ)": 10.0, "CCSD(T)": 10.3}], "agreement": {"margin": 0.5, "all methods": {"on_each_member's_sign": {"agree": 2, "disagree": 0}, "on_each_pair's_order": {"agree": 1, "disagree": 0}}, "PBE0-D3(BJ) against ωB97M-V": {"on_each_member's_sign": {"agree": 2, "disagree": 0}, "on_each_pair's_order": {"agree": 1, "disagree": 0}, "mean_difference": 2.45, "mean_absolute_difference_as_percent_of_the_mean_size": 20.0, "mean_absolute_difference_in_changes_between_members_as_percent_of_their_mean_size": 100.0}, "r²SCAN-D4 against ωB97M-V": {"on_each_member's_sign": {"agree": 2, "disagree": 0}, "on_each_pair's_order": {"agree": 1, "disagree": 0}, "mean_difference": 1.1, "mean_absolute_difference_as_percent_of_the_mean_size": 12.2, "mean_absolute_difference_in_changes_between_members_as_percent_of_their_mean_size": 66.7}, "LC-ωPBE-D3(BJ) against ωB97M-V": {"on_each_member's_sign": {"agree": 2, "disagree": 0}, "on_each_pair's_order": {"agree": 1, "disagree": 0}, "mean_difference": 2.45, "mean_absolute_difference_as_percent_of_the_mean_size": 20.0, "mean_absolute_difference_in_changes_between_members_as_percent_of_their_mean_size": 108.9}, "CCSD(T) against ωB97M-V": {"on_each_member's_sign": {"agree": 2, "disagree": 0}, "on_each_pair's_order": {"agree": 1, "disagree": 0}, "mean_difference": 2.3, "mean_absolute_difference_as_percent_of_the_mean_size": 18.8, "mean_absolute_difference_in_changes_between_members_as_percent_of_their_mean_size": 88.9}}}, {"quantity": "the product's shortest bond from the centre to that ligand, in Å", "methods_and_checks": ["B3LYP-D4 in C-PCM water, with no outer waters. Each species' form was chosen by ωB97M-V, allowing for outer waters, and so needn't be its lowest without them, or in another method."], "members": [{"member": "n = 1", "note": "In [Hg(CH₃N₅)(OH)(H₂O)₂]⁺.", "B3LYP-D4": 2.076}, {"member": "n = 2", "note": "In [Hg(CH₂N₅)₂(H₂O)₂].", "B3LYP-D4": 2.045}]}]}